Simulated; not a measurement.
{"formula": "BiSn2S4", "space_group": "R-3m", "property": "Bader charges", "method": {"name": "r²SCAN+rVV10, with Bader's analysis of the density", "program": "our DFT code", "known_error": "In our tests on over 100 crystals, our DFT code's and VASP's mean charges of an element differed by 0.01 e in the median, and by about 0.3 e at most, in perchlorates, where our DFT code's match a calculation with all the electrons."}, "notes": ["Sites are numbered by element in the order of the structure's list, and are given only where an element's atoms differ by 0.05 e or more.", "A Bader charge is not an oxidation state: in a salt it's usually smaller, and in an alloy it also counts how the atoms share the space.", "Our own script averages the atoms' charges, and gives any maximum of the density on a bond between two like atoms of a non-metal or metalloid to those atoms.", "Electrons between the atoms, as in an electride, count as an atom's unless the density has a maximum there.", "The values leave out spin–orbit coupling."], "structure": {"cell": {"a": 3.945, "c": 38.347}, "sites": [["Bi", "3a", 0, 0, 0], ["Sn", "6c", 0, 0, 0.2368], ["S", "6c", 0, 0, 0.1309], ["S", "6c", 0, 0, 0.3769]], "relaxed_in": "r²SCAN+rVV10", "starting_structure": "a calculated one from the Alexandria database"}, "values": {"mean_charges_e": {"Bi": 1.25, "Sn": 1.16, "S": -0.89}, "charges_of_unlike_sites_e": {"S1": -0.84, "S2": -0.95}, "mean_basin_volumes_Å3": {"Bi": 21.9, "Sn": 20.7, "S": 27.3}}, "ground_state": {"method": "r²SCAN+rVV10", "program": "our DFT code", "energy_above_hull_meV_per_atom": 112, "magnetic_order": "none"}, "run_times": {"this_property": ["Our DFT code, r²SCAN+rVV10 single point with Bader charges (7 atoms, 675 k-points): 21 s on 4 vCPUs (AMD EPYC)."]}}